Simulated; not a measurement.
{"formula": "MgHg3Te4", "space_group": "P-43m", "property": "lattice thermal conductivity", "of": {"temperature_K": 300}, "method": {"name": "the phonons' Boltzmann equation with three-phonon, four-phonon and isotope scattering, and wave-like tunnelling between branches, on forces from r²SCAN+rVV10", "program": "The DFT code, phono3py 4.13 and FourPhonon 1.3, with our own scripts for the force constants", "known_error": "In our tests near 300 K, some in PBEsol, crystals that were too anharmonic for this method or had imaginary modes came out at 0.3 to 4 times the measured value."}, "notes": ["Mg and Hg are ordered here on sites with like surroundings, over which a real sample may mix them at random. The conductivity is the ordered model's. Scattering by disorder is left out, so the disordered alloy's may be several times lower, above all where it mixes unlike masses.", "Wavevectors q are in the reciprocal axes of the conventional cell.", "The values leave out spin–orbit coupling.", "The remaining notes are on the crystal's structure and ground state.", "The ground state's two gaps alone don't show whether spin–orbit coupling has inverted the bands.", "With spin–orbit coupling a gap in r²SCAN+rVV10 is usually too narrow, unless the bands are inverted, so it needn't be nearer the real one than the gap without."], "caution": "Some of these results are doubtful; see the notes after them.", "values": {"conductivity_W_per_m_K": null}, "structure": {"cell": {"a": 6.504}, "sites": [["Mg", "1a", 0, 0, 0], ["Hg", "3c", 0, 0.5, 0.5], ["Te", "4e", 0.2473, 0.2473, 0.2473]], "relaxed_in": "r²SCAN+rVV10", "starting_structure": "a calculated one, made by putting other elements into a structure from the Materials Project or the Crystallography Open Database and relaxing it with the learned potential PET-OMat"}, "ground_state": {"method": "r²SCAN+rVV10", "program": "dft", "energy_above_hull_meV_per_atom": 13, "magnetic_order": "none"}, "notes_on_the_results": {"notes": ["The conductivity isn't settled, since at 300 K the calculated widths of its phonons are on average 10.2% of their frequencies, and we trust this perturbation theory only up to 8%. The fitted force constants give no imaginary phonon.", "The solution itself came to 0.46 W/(m K), as a mean over directions. That and the figures below may be far off, and count as no values. In our tests, crystals that were too anharmonic mostly came out at 0.4 to 0.9 times their measured conductivities, but CuI at 4 times. The force constants were fitted to the forces in 78 randomly displaced supercells, with Born charges found by perturbation theory with r²SCAN.", "The heat capacity is 1.17 MJ/(m³ K). In displacements as large as classical thermal motion's, the cubic forces are 26% of the harmonic ones. The strongest bonds set that figure, which says little of a loosely held atom. Over all the modes, most of which carry little heat, the phonons' widths are on average 10.2% of their frequencies. Four-phonon collisions make 53% of the scattering of those that carry the heat.", "Half of the heat is carried by phonons below 19 cm⁻¹, and nine tenths below 59, in a spectrum that reaches 258 and whose widest gap runs from 142 to 244. Half is carried by free paths of over 8.1 nm, in modes that hold 0.66% of the heat capacity. Half is carried by phonons that are faster than 1.4 km/s, and half by those that live longer than 4.8 ps. These medians follow whichever modes still carry the heat, so more scattering can raise them.", "By frequency, in steps of 10 cm⁻¹ from zero, the shares of the heat are 17, 36, 10, 10, 6, 11 and 5%, with 5% above 70. By branch, counted from the lowest at each wavevector, the first 6 carry 21, 9, 5, 2, 2 and 27%, and the other 18 together 35%.", "These are the 8 modes with the largest shares of the heat on this mesh of 1,331 wavevectors, each with its number of equivalent wavevectors, its frequency, speed and lifetime, and their joint share: branch 6 at q = (1/11, 0, 0), ×6, 13 cm⁻¹, 2.6 km/s, 53 ps, 13.2%; branch 6 at q = (1/11, 1/11, 0), ×12, 19 cm⁻¹, 2.6 km/s, 18 ps, 7.4%; branch 1 at q = (1/11, 1/11, 0), ×12, 6 cm⁻¹, 0.94 km/s, 130 ps, 7.2%; branch 2 at q = (1/11, 0, 0), ×6, 7 cm⁻¹, 1.4 km/s, 57 ps, 4.2%; branch 1 at q = (1/11, 0, 0), ×6, 7 cm⁻¹, 1.4 km/s, 57 ps, 4.2%; branch 1 at q = (2/11, 1/11, 0), ×24, 12 cm⁻¹, 1.3 km/s, 23 ps, 3.6%; branch 9 at q = (3/11, 2/11, 1/11), ×48, 53 cm⁻¹, 2.1 km/s, 3.4 ps, 2.5%; branch 9 at q = (3/11, 2/11, 0), ×24, 50 cm⁻¹, 2.0 km/s, 4.3 ps, 1.5%. The modes nearest Γ also stand for the longer waves that the mesh misses, so their shares, and those of the lowest frequencies, depend on the mesh. The four-phonon rates are sampled at random, so the lifetime and share of a mode that is scattered mostly that way can be far off.", "It would be 141% higher without four-phonon scattering, the same with one isotope of each element, and 5% higher by relaxation times. The rise without four-phonon scattering is more than those collisions' share suggests, partly since it rests on modes with little other scattering, which are sampled coarsely. Tunnelling between modes gives 23% of it, or 0.10 W/(m K), which is left out of the shares of the heat above. Our own correction for the longest sound waves, which phono3py's mesh samples poorly, gives 11% of the conductivity. In grains of 100 nm, whose walls scatter every phonon, it is 0.37 W/(m K), or 80% as much. Of the heat in those grains, tunnelling aside, half is carried below 24 cm⁻¹ and nine tenths below 63, and the lowest three branches carry 31%. Tunnelling isn't calculated again for the mean values without four-phonon scattering, with one isotope of each element and in grains, but is held at 0.10 W/(m K).", "By the fitted force constants, the lowest optical mode at Γ is 11 cm⁻¹, with 78% of its kinetic energy on Hg and 22% on Te; and the lowest mode of the waves that double the cell, at R, is 15 cm⁻¹, with 71% of its kinetic energy on Hg and 29% on Te. Under 40 cm⁻¹ the fit can be off by tens of cm⁻¹, and can hide a weak instability.", "At 300 K its phonons are strongly damped. Heat then also shifts their frequencies, which is left out, and can change the value by a third or more.", "A separate calculation of its harmonic spectrum, by frozen waves, found no imaginary mode at its own wavevectors.", "The remaining notes are on the crystal's structure and ground state.", "In r²SCAN+rVV10, a gap as narrow as this crystal's is often half the real one, or less."]}, "run_times": {"this_property": ["Drawing of randomly displaced supercells: 1 s on 4 vCPUs (AMD EPYC).", "r²SCAN+rVV10 single point, 82 runs: from 17 s (24 atoms, 24 k-points) to 64 s (40 atoms, 36 k-points) on 16 vCPUs (AMD EPYC), summing to 38 min.", "r²SCAN DFPT permittivity and Born charges with their ground state (8 atoms, 128 k-points, further k-points of its own for the field's response): 3.0 min on 4 vCPUs (Intel Xeon Platinum 8488C).", "phono3py and FourPhonon, phonon Boltzmann transport with three-phonon scattering and randomly sampled four-phonon processes, after a fit of force constants to given forces (8 atoms, 1,331 three-phonon q-points): 50 s on 16 vCPUs (AMD EPYC).", "Together these used 11 vCPU-hours."]}}